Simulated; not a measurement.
{"formula": "C10H8N2O6V2Zn", "space_group": "P-1", "property": "relaxed structure and formation energy", "method": {"name": "r²SCAN+rVV10", "program": "dft", "known_error": "On molecular and organic crystals with hydrogen in our tests, none with a Hubbard U, it put 14 formation energies 0.1 eV per atom below their measured enthalpies, and made volumes 5% too small, on average. Its competing phases and elements may have used one too. Put on one zero, their energies agreed within 0.13 meV per atom in nine of ten, but about one magnetic run in fifty ended in another state."}, "notes": ["The hull is built from a list of measured and predicted phases of these elements, in the same method. Most of those were relaxed by a learned potential and then loosely by DFT, which in a few left the potential's cell as it was.", "In our tests the cohesive energies of 22 transition metals missed by 0.4 eV per atom on average, and a compound carries its elements' errors in proportion.", "The formation energy leaves out zero-point energy, which matters with so much hydrogen.", "An organic compound can lie far above the hull and still keep, since its bonds change only over high barriers.", "The groups are judged by their atoms' distances, and leave out bonds to metals.", "A label such as N1 counts that element's sites, in the structure's order.", "Our list of phases has no other structure of this formula, so none was compared.", "The gap in r²SCAN+rVV10 is typically 20 to 30% too narrow, by our tests."], "structure": {"cell": {"a": 7.986, "b": 8.084, "c": 10.214, "alpha": 72.06, "beta": 84.24, "gamma": 76.42}, "sites": [["N", "2i", 0.0905, 0.2618, 0.0742], ["N", "2i", 0.1227, 0.9284, 0.7672], ["H", "2i", 0.0801, 0.4172, 0.6782], ["H", "2i", 0.1344, 0.748, 0.1834], ["H", "2i", 0.1904, 0.069, 0.5717], ["H", "2i", 0.3019, 0.3736, 0.0576], ["H", "2i", 0.3048, 0.4804, 0.8022], ["H", "2i", 0.3457, 0.8108, 0.0556], ["H", "2i", 0.4668, 0.1046, 0.6424], ["H", "2i", 0.455, 0.0264, 0.1124], ["Zn", "2i", 0.0938, 0.1423, 0.2844], ["V", "2i", 0.2344, 0.7269, 0.4764], ["V", "2i", 0.3785, 0.3891, 0.3463], ["C", "2i", 0.0329, 0.7691, 0.9904], ["C", "2i", 0.0381, 0.7167, 0.1332], ["C", "2i", 0.0832, 0.3744, 0.7897], ["C", "2i", 0.1606, 0.8608, 0.9008], ["C", "2i", 0.2071, 0.4099, 0.8572], ["C", "2i", 0.2075, 0.3497, -0.0001], ["C", "2i", 0.2291, 0.0152, 0.6779], ["C", "2i", 0.3128, 0.8746, 0.9488], ["C", "2i", 0.3814, 0.0365, 0.7176], ["C", "2i", 0.4239, 0.9632, 0.855], ["O", "2i", 0.0599, 0.7734, 0.571], ["O", "2i", 0.2305, 0.8913, 0.3301], ["O", "2i", 0.2388, 0.5243, 0.4418], ["O", "2i", 0.2824, 0.234, 0.3325], ["O", "2i", 0.4179, 0.513, 0.1946], ["O", "2i", 0.4223, 0.7046, 0.5637]], "relaxed_in": "r²SCAN+rVV10", "before_relaxation": {"source": "a measured one from the Crystallography Open Database", "space_group": "P-1", "cell": {"a": 8.06, "b": 8.204, "c": 10.285, "alpha": 72.18, "beta": 84.18, "gamma": 76.62}, "sites": [["N", "2i", 0.0905, 0.2609, 0.0751], ["N", "2i", 0.1208, 0.9299, 0.7684], ["H", "2i", 0.089, 0.411, 0.699], ["H", "2i", 0.114, 0.742, 0.173], ["H", "2i", 0.189, 0.068, 0.59], ["H", "2i", 0.289, 0.369, 0.054], ["H", "2i", 0.293, 0.463, 0.813], ["H", "2i", 0.337, 0.812, 0.042], ["H", "2i", 0.452, 0.096, 0.662], ["H", "2i", 0.465, 0.035, 0.12], ["Zn", "2i", 0.0935, 0.141, 0.2851], ["V", "2i", 0.2379, 0.7286, 0.476], ["V", "2i", 0.3772, 0.3889, 0.3488], ["C", "2i", 0.0319, 0.7688, 0.9904], ["C", "2i", 0.0375, 0.715, 0.1323], ["C", "2i", 0.0839, 0.3754, 0.7917], ["C", "2i", 0.16, 0.8608, 0.9014], ["C", "2i", 0.2059, 0.4094, 0.8595], ["C", "2i", 0.2069, 0.3491, 0.0014], ["C", "2i", 0.2282, 0.0163, 0.6804], ["C", "2i", 0.3112, 0.8728, 0.9494], ["C", "2i", 0.3797, 0.0356, 0.7206], ["C", "2i", 0.4222, 0.9612, 0.8565], ["O", "2i", 0.0667, 0.7737, 0.5718], ["O", "2i", 0.2317, 0.8931, 0.3312], ["O", "2i", 0.2403, 0.5291, 0.4404], ["O", "2i", 0.2764, 0.2382, 0.3366], ["O", "2i", 0.4186, 0.507, 0.1968], ["O", "2i", 0.4262, 0.7079, 0.5607]]}}, "values": {"formation_energy_eV_per_atom": -0.728, "energy_above_hull_meV_per_atom": 163, "cohesive_energy_eV_per_atom": 5.35, "band_gap_eV": 2.73, "gap_is_direct": false, "least_direct_gap_eV": 2.74, "density_g_per_cm3": 2.29, "volume_Å3_per_atom": 10.51, "magnetic_order": "none", "covalent_groups_of_non_metals_per_formula_unit": {"C10H8N2": 1}, "dimensions_of_bonding": 2, "is_polar": false, "nearest_neighbours_Å": {"H–C": 1.08, "N–C": 1.33, "V–O": 1.61, "Zn–O": 1.99}, "neighbours": {"N1 and N2": "2 C at 1.33 to 1.35 Å (120° apart) and 1 Zn at 2.06 to 2.10 Å", "H1, H2, H3, H4, H5, H6, H7 and H8": "1 C at 1.08 to 1.09 Å", "Zn": "3 O (1 at 1.99 and 2 at 2.00 Å) and 2 N at 2.06 and 2.10 Å [ZnO₃N₂ trigonal bipyramid]", "V1 and V2": "4 O at 1.61 to 1.80 Å [VO₄ tetrahedron, uneven bonds]", "C1 and C4": "1 N at 1.34 to 1.35 Å and 2 C at 1.39 to 1.48 Å", "C2, C3, C5, C8, C9 and C10": "1 H at 1.08 Å and 2 C at 1.38 to 1.39 Å (C–C–C 118 to 120°)", "C6 and C7": "1 H at 1.08 to 1.09 Å, 1 N at 1.33 to 1.34 Å and 1 C at 1.38 to 1.39 Å (N–C–C 122°)", "O1, O2 and O4": "1 V at 1.65 to 1.66 Å and 1 Zn at 1.99 to 2.00 Å (V–O–Zn 129 to 160°)", "O3": "2 V at 1.77 and 1.80 Å (136° apart)", "O5": "1 V at 1.61 Å", "O6": "2 V at 1.77 and 1.80 Å (162° apart)"}, "shortest_distances_of_other_pairs_Å": {"Zn–V": 3.32, "V–V": 3.32}, "lowest_mixture_of_other_formulas": [{"formula": "C", "share_of_atoms": 0.339}, {"formula": "V3O5(OH)", "space_group": "P2_1/c", "share_of_atoms": 0.23, "formation_energy_eV_per_atom": -2.485, "structure_is_by_analogy": true}, {"formula": "NH3·H2O", "space_group": "Pbca", "share_of_atoms": 0.161, "formation_energy_eV_per_atom": -0.675}, {"formula": "NH3", "space_group": "P2_13", "share_of_atoms": 0.138, "formation_energy_eV_per_atom": -0.365, "structure_is_from": "the Materials Project"}, {"formula": "ZnO", "space_group": "P6_3mc", "share_of_atoms": 0.069, "formation_energy_eV_per_atom": -1.665, "structure_is_from": "the Materials Project"}, {"formula": "NH4CH2O2N", "space_group": "Ibam", "share_of_atoms": 0.063, "formation_energy_eV_per_atom": -0.731, "structure_is_from": "the Materials Project"}], "energy_above_that_mixture_meV_per_atom": 163}, "measured": ["Measured at 120 K: a = 8.060 Å, b = 8.204 Å, c = 10.285 Å, α = 72.18°, β = 84.18° and γ = 76.62° (Inorganic Chemistry, 2001; COD 4319789). The relaxed volume is 3.2% smaller. In the measured cell, the relaxed fractional coordinates put every atom but H within 0.08 Å of its measured place, and every H within 0.23 Å. A measured place of H is often rough, above all where it was found with X-rays, which hardly see H and put it too near the atom that it is bonded to."], "notes_on_the_results": {"notes": ["DFT reaches this structure both by itself and after a learned potential has taken the relaxation's first steps. No distortion of lower symmetry was looked for, except any that an order of spins or orbitals brings, so the crystal may be unstable against one.", "Through its 2 N and 3 O, Zn shares corners with 3 V. Through its 4 O, V1 shares corners with 2 Zn and 2 V (V–O–V 136 to 162°). Through its 4 O, V2 shares corners with 1 Zn and 2 V (V–O–V 136 to 162°). That count leaves out C.", "The strongest bonds, judged by their lengths, form layers, and the shortest contact between those is H–O at 2.23 Å. Between atoms other than H it is C–O at 3.11 Å.", "The formation energy is relative to N₂ molecules, H₂ molecules, hcp Zn, bcc V, graphite and O₂ molecules.", "No moments survive from a start with parallel spins.", "The band gap is indirect, from the zone-boundary point k = (0, 0, 0.5) to Γ. The least direct gap lies at Γ. Here k is in the reciprocal axes of the conventional cell."]}, "run_times": {"relaxation_and_ground_state": ["The learned potential PET-OMat, first guess at the structure, which DFT may not use (58 atoms): 27 s on 4 vCPUs (Intel Xeon).", "r²SCAN+rVV10 single point, 2 runs (58 atoms, 18 k-points, spin-polarised): 17 to 20 s each on 16 vCPUs (AMD EPYC).", "r²SCAN+rVV10 relaxation, 5 runs (58 atoms): from 15 s (18 k-points, 2 steps) to 49 s (18 k-points, 13 steps) on 16 vCPUs (AMD EPYC), summing to 2.5 min.", "r²SCAN+rVV10 single point with band energies, 2 runs (58 atoms, 18 k-points): 12 s (bands at 15 k-points) and 34 s (bands at 94 k-points) on 16 vCPUs (AMD EPYC).", "Together these used 63 vCPU-minutes."]}}